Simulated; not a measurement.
{"formula": "Au6InGa2", "space_group": "C2/c", "property": "Mössbauer parameters", "of": {"nucleus": "197Au"}, "method": {"name": "r²SCAN", "program": "dft", "known_error": "Those of linear gold(I) were 11 to 38% too small, and those of square-planar gold(III) up to 1.9 mm/s off, most of all where the measured one is near zero."}, "notes": ["Spin–orbit coupling is left out, which can move the gradients at and beside Au and In. In our tests it moved some heavy elements' by next to nothing, and Bi's in Bi₂Se₃ by over half."], "structure": {"cell": {"a": 16.928, "b": 9.042, "c": 4.426, "beta": 102.13}, "sites": [["Au", "8f", 0.0697, 0.1011, 0.0435], ["Au", "8f", 0.1139, 0.3938, 0.3027], ["Au", "8f", 0.2461, 0.3945, 0.853], ["In", "4e", 0, 0.6427, 0.25], ["Ga", "8f", 0.1625, 0.1557, 0.6045]], "relaxed_in": "r²SCAN", "starting_structure": "a calculated one from the Alexandria database"}, "values": {"sites": {"Au1": {"isomer_shift_mm_per_s": null, "quadrupole_splitting_mm_per_s": 1.16, "Vzz_1e21_V_per_m2": 10.1, "asymmetry": 0.72, "Vzz_axis": "at 73° to its shortest bond (to Ga)"}, "Au2": {"isomer_shift_mm_per_s": null, "quadrupole_splitting_mm_per_s": 1.64, "Vzz_1e21_V_per_m2": 15.2, "asymmetry": 0.29, "Vzz_axis": "at 76° to its shortest bond (to Ga)"}, "Au3": {"isomer_shift_mm_per_s": null, "quadrupole_splitting_mm_per_s": 1.05, "Vzz_1e21_V_per_m2": 9.15, "asymmetry": 0.74, "Vzz_axis": "at 86° to its shortest bond (to Ga)"}}}, "ground_state": {"method": "r²SCAN", "program": "dft", "energy_above_hull_meV_per_atom": 28, "magnetic_order": "none"}, "notes_on_the_results": {"notes": ["The parameters are for atoms at rest. Velocities are for the γ ray of 77.3 keV. The splitting has the sign of eQVzz, for the ground level's tabulated quadrupole moment Q of +547 mb (Stone, IAEA, INDC(NDS)-0833, 2021). A site's number counts its element's sites in the structure's order.", "At Au1 the isomer shift comes out as +1.24 mm/s.", "At Au2 the isomer shift comes out as +1.62 mm/s.", "At Au3 the isomer shift comes out as +1.42 mm/s.", "By Löwdin's projections in the DFT code, Au1's d orbitals hold 9.67 electrons, and dxy + dx²−y² − (dxz + dyz)/2 − dz² is −0.03, with z along the axis of Vzz; Au2's d orbitals hold 9.69 electrons, and dxy + dx²−y² − (dxz + dyz)/2 − dz² is −0.05, with z along the axis of Vzz; Au3's d orbitals hold 9.67 electrons, and dxy + dx²−y² − (dxz + dyz)/2 − dz² is −0.05, with z along the axis of Vzz. These counts move charge from anions to cations, so they compare only between sites with like neighbours, and to about 0.03 electron. A positive imbalance makes Vzz more positive, but uneven p orbitals, which aren't counted, often outweigh it.", "The isomer shift is against a source in Pt, from the density at the nucleus by a straight line that is fitted to the measured shifts of 12 sites. It misses those by nearly a fifth of their range, so the shift isn't given as a value."]}, "run_times": {"this_property": ["r²SCAN single point with electric field gradients (18 atoms, 640 k-points): 61 s on 16 vCPUs (Intel Xeon).", "r²SCAN single point with electric field gradients on a coarser k-mesh as a check (18 atoms, 297 k-points): 2.8 min on 4 vCPUs (Intel Xeon).", "r²SCAN single point (18 atoms, 270 k-points): 71 s on 16 vCPUs (Intel Xeon).", "Together these used 46 vCPU-minutes."]}}